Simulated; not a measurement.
{"material": "amorphous In₅₀Sn₂₉Al₂₁ oxide", "nominal_atomic_percent": {"Al": 7.94, "In": 18.9, "O": 62.19, "Sn": 10.96}, "how_its_cells_were_made": "The learned potential PET-MAD-S 1.6 cooled 6 melts of about 100 atoms (starting temperature 3400 to 4200 K) at 75 to 250 K/ps, with its pressure corrected to DFT's, to 45% of their starting temperature, and then to 300 K in a few ps. VASP, in r²SCAN+rVV10 without spin, then relaxed each glass's atoms and volume at 0 K. Springs kept the hot anions from pairing. So fast a quench leaves more disorder than a real glass has, and the composition may really crystallise or unmix.", "cell": "Number 4 of 6. One cell's values scatter about the glass's.", "atoms_in_the_cell": {"Al": 8, "In": 20, "O": 64, "Sn": 11}, "structure": {"method": "A learned potential's quench, last relaxed in r²SCAN+rVV10 by our DFT code.", "cubic_cell_side_angstrom": 10.978, "positions_angstrom": {"Al": [[8.25, 3.47, 1.61], [0.23, 3.77, 8.77], [4.84, 7.05, 9.86], [5.99, 4.42, 9.44], [7.48, 7.52, 3.4], [5.12, 9.81, 6.45], [2.04, 9.09, 3.14], [1.61, 1.05, 10.05]], "In": [[9.24, 8.44, 8.98], [8.11, 3.19, 7.4], [4.85, 9.63, 2.9], [4.43, 10.4, 10.16], [10.0, 5.66, 6.64], [6.7, 4.54, 4.84], [8.75, 5.54, 10.14], [3.26, 4.73, 7.3], [1.7, 7.0, 8.83], [0.6, 4.1, 1.09], [9.12, 0.73, 10.74], [10.59, 0.99, 7.47], [10.02, 10.09, 2.83], [4.41, 1.75, 7.86], [10.68, 2.91, 4.06], [3.55, 3.22, 10.9], [2.85, 6.4, 1.42], [10.72, 6.59, 3.47], [7.38, 0.05, 8.08], [3.59, 7.28, 5.37]], "O": [[10.28, 4.97, 4.7], [6.21, 6.16, 9.06], [5.5, 8.63, 10.31], [9.84, 3.48, 2.24], [2.96, 10.42, 2.18], [7.77, 5.3, 6.53], [1.63, 2.09, 0.55], [3.38, 7.92, 2.84], [7.66, 8.33, 7.63], [7.27, 7.79, 5.12], [7.8, 1.99, 0.75], [3.65, 6.35, 8.76], [4.86, 6.38, 0.53], [4.95, 8.22, 7.2], [2.4, 10.41, 10.15], [6.72, 3.35, 2.59], [5.73, 10.77, 0.83], [1.19, 7.87, 4.24], [6.78, 5.91, 3.28], [6.44, 1.89, 7.24], [7.85, 2.68, 5.19], [6.86, 10.48, 6.0], [2.43, 7.75, 10.79], [1.29, 5.04, 8.11], [1.57, 3.41, 2.98], [5.14, 5.79, 5.96], [5.56, 3.79, 0.08], [9.98, 10.05, 4.89], [5.12, 3.17, 4.89], [8.88, 1.5, 8.66], [9.71, 6.4, 8.56], [5.27, 10.71, 8.28], [3.51, 1.5, 9.72], [8.62, 10.34, 1.38], [0.18, 0.96, 2.84], [9.37, 10.18, 7.47], [4.09, 4.91, 2.63], [1.88, 10.2, 4.59], [0.29, 8.47, 9.34], [10.15, 7.76, 6.2], [6.04, 0.53, 3.43], [1.29, 10.67, 7.11], [7.83, 5.04, 0.94], [0.34, 1.76, 5.64], [6.52, 8.49, 2.28], [0.77, 6.05, 1.82], [4.34, 0.46, 6.04], [0.08, 0.06, 10.56], [7.95, 10.15, 9.87], [4.67, 3.76, 8.52], [4.58, 9.08, 4.87], [4.07, 2.09, 1.66], [10.11, 3.67, 7.39], [0.67, 9.09, 1.93], [2.34, 4.79, 0.08], [2.06, 7.81, 6.83], [2.69, 5.22, 5.29], [9.16, 7.9, 3.11], [2.87, 2.61, 6.73], [7.63, 3.97, 9.23], [10.41, 4.15, 10.32], [0.84, 2.1, 8.86], [8.42, 7.63, 10.78], [3.04, 1.72, 4.08]], "Sn": [[6.18, 1.42, 5.22], [2.24, 0.92, 5.72], [6.43, 6.86, 7.07], [7.21, 9.1, 0.48], [8.56, 9.08, 5.92], [2.12, 1.3, 2.34], [3.32, 3.76, 4.07], [1.08, 9.23, 0.0], [6.0, 1.6, 1.72], [0.76, 9.03, 5.89], [5.88, 5.1, 1.65]]}}, "density": {"method": "The volume that VASP's r²SCAN+rVV10 gave after the learned potential's quench.", "known_error": "It was 4% from the measured density (root mean square) in 45 oxide glasses and dense films.", "g_per_cm3": 6.08}, "thermal_conductivity": {"method": "Calculated by the harmonic theory of Allen and Feldman, in r²SCAN+rVV10 without spin, by our plane-wave PAW DFT code. That relaxed the cell's atoms again at its volume, to 0.003 eV/Å, and found its force constants by perturbation theory, at 500 eV and Γ. They were interpolated to 4×4×4 wavevectors, with the long-ranged forces of the Born charges. A mode's diffusivity sums its couplings to the others by the heat flux, and we gave that sum's delta function a Gaussian's standard deviation of 1.1 meV, which is four spacings of the lower half of the modes. The modes have Bose–Einstein statistics, and the structure is frozen at every temperature. Anharmonicity, the long free paths of sound waves, any electrons' heat and a film's interfaces are left out.", "known_error": "It usually reads low, and it failed its check on films. For about 55 bulk oxide glasses at room temperature, it gave a median 0.8 of the measured value, and 0.65 to 1.1 for eight in ten. About a quarter of those were measured as diffusivities, which we multiplied by our own heat capacities. For 19 oxide and nitride films the median was 0.8 too, but that range was 0.5 to 1.6, and it predicted the changes between one laboratory's films no better than assuming none. In–Zn and In–Ga–Zn oxides read 0.45 to 0.75, and no oxide of Hf or Zr could be checked. Other temperatures are nearly unchecked, and the cold values can be much lower still, as Si₃N₄'s was at 100 K.", "at_300_k_w_per_m_k": 0.727, "along_x_y_and_z_at_300_k_w_per_m_k": [0.707, 0.762, 0.711], "by_temperature_w_per_m_k": {"100 K": 0.393, "150 K": 0.522, "200 K": 0.614, "250 K": 0.68, "300 K": 0.727, "400 K": 0.784, "500 K": 0.817, "600 K": 0.836}}, "dielectric_response": {"method": "Perturbation theory in r²SCAN+rVV10 by our DFT code, on a shifted 2×2×2 mesh, with the ions' part from the harmonic modes at Γ. One soft mode can dominate that part in a cell.", "known_error": "These weren't themselves checked against measurements. In 356 oxide cells both constants were a median 2% above those of a method in VASP, whose static constant erred by about 25% against measured oxides. That one was 1.6 to 1.8 times too high for five of nine films with much La or Zr, and only 0.4 to 0.6 of the four highest measured constants, those of Nb₂O₅, SrTa₂O₆, LaLuO₃ and a bismuth borate.", "electronic_dielectric_constant": 4.01, "static_dielectric_constant": 13.8, "mean_born_charges_e": {"Al": 2.83, "In": 3.25, "O": -2.05, "Sn": 3.97}}, "notes_on_the_results": {"remarks": ["1 of the 6 melts showed Bragg peaks at first, and ended amorphous only when cooled again, faster."]}, "run_times": ["r²SCAN+rVV10 relaxation, perturbation theory with a field and Allen–Feldman sums in our DFT code (103 atoms): 613 s on 16 vCPUs (AMD EPYC)."]}